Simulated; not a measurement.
{"formula": "Ba8Sn4S15", "space_group": "Pca2_1", "property": "relaxed structure and ground state", "method": {"name": "r²SCAN+D4", "program": "dft", "in_general": "The crystal is relaxed with density functional theory in a plane-wave PAW code, using r²SCAN+D4, with spin. That is r²SCAN, a meta-GGA functional, with the D4 correction for dispersion forces. DFT starts from a learned potential's guess (PET-MAD or PET-OMat) where that lies near the starting structure, and from the starting structure too where the guess goes far. A few collinear magnetic orders are tried wherever a moment survives, and the relaxation keeps the starting symmetry unless such an order lowers it. All this is at 0 K, for perfectly ordered crystals, without zero-point energy, spin–orbit coupling or a Hubbard U. D4 adds an attraction between pairs of atoms, whose strength goes by their elements, their numbers of neighbours and their estimated charges, and a term for triples. For many elements the pairs' strength can change abruptly with the number of neighbours, which put steps of up to 40 meV per atom in the energies of their measured crystals as we scaled the cells. Such steps turned up with Be, Na, Mg, K, Ca, Cr, Mn, Fe, Co, Ni, Rb, Sr, Tc, Ru, Pd, In, Sn, Cs, Ba, Eu, Re, Os, Tl and Pb, though seldom with some of them. Smaller ones, of up to about 7 meV per atom, also turned up with some of the other elements, most often Mo and W."}, "notes": ["The dispersion term of r²SCAN+D4 can change abruptly with an atom's number of neighbours. As we scaled measured crystals' cells, this put steps of up to 7 meV per atom in the energies of some with Sn, and of up to 10 meV per atom in the energies of some with Ba. We didn't check this crystal or its elements' references for such a step. One could make its cell and energy wrong."], "structure": {"cell": {"a": 28.821, "b": 8.556, "c": 25.496}, "sites": [["Ba", "4a", 0.0139, 0.1552, 0], ["Ba", "4a", 0.0192, 0.5534, 0.1421], ["Ba", "4a", 0.0207, 0.0612, 0.3132], ["Ba", "4a", 0.0236, 0.3534, 0.4632], ["Ba", "4a", 0.1063, 0.7426, 0.3763], ["Ba", "4a", 0.1184, 0.79, 0.723], ["Ba", "4a", 0.1244, 0.4206, 0.9085], ["Ba", "4a", 0.128, 0.2871, 0.7221], ["Ba", "4a", 0.1311, 0.909, 0.1946], ["Ba", "4a", 0.1306, 0.9457, 0.5408], ["Ba", "4a", 0.1372, 0.3949, 0.2552], ["Ba", "4a", 0.1388, 0.7538, 0.0375], ["Ba", "4a", 0.223, 0.5635, 0.4561], ["Ba", "4a", 0.2257, 0.0829, 0.9908], ["Ba", "4a", 0.242, 0.4469, 0.1249], ["Ba", "4a", 0.2463, 0.9501, 0.3231], ["Sn", "4a", 0.0041, 0.0602, 0.1531], ["Sn", "4a", 0.0063, 0.5643, 0.3057], ["Sn", "4a", 0.1185, 0.3282, 0.0727], ["Sn", "4a", 0.1226, 0.9096, 0.8906], ["Sn", "4a", 0.1262, 0.4279, 0.5629], ["Sn", "4a", 0.1424, 0.1637, 0.4034], ["Sn", "4a", 0.2377, 0.4318, 0.8108], ["Sn", "4a", 0.2436, 0.9202, 0.6381], ["S", "4a", 0.0198, 0.2693, 0.8753], ["S", "4a", 0.0424, 0.0581, 0.7194], ["S", "4a", 0.0419, 0.7648, 0.6022], ["S", "4a", 0.045, 0.5275, 0.7406], ["S", "4a", 0.0499, 0.8949, 0.097], ["S", "4a", 0.0575, 0.7424, 0.8798], ["S", "4a", 0.0593, 0.4937, 0.0172], ["S", "4a", 0.0605, 0.2072, 0.2017], ["S", "4a", 0.0612, 0.3929, 0.348], ["S", "4a", 0.0629, 0.2573, 0.5777], ["S", "4a", 0.0644, 0.0266, 0.4374], ["S", "4a", 0.0646, 0.7105, 0.2581], ["S", "4a", 0.1067, 0.6025, 0.491], ["S", "4a", 0.1148, 0.0773, 0.9664], ["S", "4a", 0.1338, 0.5495, 0.1405], ["S", "4a", 0.1365, 0.0476, 0.3103], ["S", "4a", 0.145, 0.0412, 0.8125], ["S", "4a", 0.1539, 0.55, 0.6406], ["S", "4a", 0.1636, 0.5472, 0.7999], ["S", "4a", 0.1692, 0.0336, 0.6505], ["S", "4a", 0.1845, 0.4244, 0.0156], ["S", "4a", 0.1888, 0.767, 0.9233], ["S", "4a", 0.1886, 0.9264, 0.4333], ["S", "4a", 0.1917, 0.2838, 0.5306], ["S", "4a", 0.193, 0.0913, 0.1138], ["S", "4a", 0.1989, 0.6049, 0.3321], ["S", "4a", 0.2331, 0.2785, 0.8895], ["S", "4a", 0.2346, 0.763, 0.2108], ["S", "4a", 0.2426, 0.7726, 0.5571], ["S", "4a", 0.2435, 0.2666, 0.2388]], "relaxed_in": "r²SCAN+D4", "starting_structure": "a measured one from the Crystallography Open Database", "before_relaxation": {"space_group": "Pca2_1", "cell": {"a": 28.715, "b": 8.508, "c": 25.367}, "sites": [["Ba", "4a", 0.0126, 0.155, 0], ["Ba", "4a", 0.0182, 0.5545, 0.1428], ["Ba", "4a", 0.0201, 0.0617, 0.3128], ["Ba", "4a", 0.0239, 0.3533, 0.4631], ["Ba", "4a", 0.1069, 0.7438, 0.3759], ["Ba", "4a", 0.1172, 0.7947, 0.7213], ["Ba", "4a", 0.1237, 0.4208, 0.9069], ["Ba", "4a", 0.1281, 0.292, 0.7212], ["Ba", "4a", 0.1313, 0.9082, 0.1941], ["Ba", "4a", 0.1314, 0.9448, 0.5412], ["Ba", "4a", 0.1374, 0.394, 0.2546], ["Ba", "4a", 0.1377, 0.7536, 0.0368], ["Ba", "4a", 0.2237, 0.5648, 0.4554], ["Ba", "4a", 0.225, 0.084, 0.9904], ["Ba", "4a", 0.242, 0.4481, 0.1246], ["Ba", "4a", 0.248, 0.9487, 0.3218], ["Sn", "4a", 0.0038, 0.0591, 0.1528], ["Sn", "4a", 0.0069, 0.5638, 0.306], ["Sn", "4a", 0.1179, 0.3267, 0.0725], ["Sn", "4a", 0.122, 0.9118, 0.8902], ["Sn", "4a", 0.1266, 0.4293, 0.5622], ["Sn", "4a", 0.1437, 0.1656, 0.403], ["Sn", "4a", 0.2374, 0.4333, 0.8101], ["Sn", "4a", 0.2435, 0.9207, 0.6379], ["S", "4a", 0.019, 0.2703, 0.8754], ["S", "4a", 0.0418, 0.0651, 0.7185], ["S", "4a", 0.0433, 0.7652, 0.6038], ["S", "4a", 0.0449, 0.5318, 0.7425], ["S", "4a", 0.049, 0.8962, 0.0959], ["S", "4a", 0.0572, 0.7427, 0.8804], ["S", "4a", 0.0585, 0.493, 0.0175], ["S", "4a", 0.0601, 0.207, 0.201], ["S", "4a", 0.0618, 0.3917, 0.348], ["S", "4a", 0.0639, 0.257, 0.5784], ["S", "4a", 0.0655, 0.0273, 0.4373], ["S", "4a", 0.0646, 0.71, 0.2578], ["S", "4a", 0.1063, 0.6027, 0.4906], ["S", "4a", 0.114, 0.0793, 0.9661], ["S", "4a", 0.1334, 0.5503, 0.1401], ["S", "4a", 0.1372, 0.0476, 0.3097], ["S", "4a", 0.143, 0.0451, 0.8121], ["S", "4a", 0.154, 0.5554, 0.6393], ["S", "4a", 0.1642, 0.5537, 0.7987], ["S", "4a", 0.1698, 0.037, 0.6505], ["S", "4a", 0.1839, 0.4257, 0.015], ["S", "4a", 0.1883, 0.7699, 0.9224], ["S", "4a", 0.1893, 0.9266, 0.4327], ["S", "4a", 0.1919, 0.2851, 0.5299], ["S", "4a", 0.1932, 0.0919, 0.1142], ["S", "4a", 0.199, 0.6047, 0.3312], ["S", "4a", 0.2326, 0.2789, 0.8884], ["S", "4a", 0.235, 0.7611, 0.2101], ["S", "4a", 0.2425, 0.7746, 0.5566], ["S", "4a", 0.2443, 0.267, 0.2382]]}}, "values": {"volume_Å3_per_atom": 29.11, "density_g_per_cm3": 4.34, "formation_energy_eV_per_atom": -1.737, "band_gap_eV": 2.39, "least_direct_gap_eV": 2.4, "magnetic_order": "none"}, "measured": ["The calculation began from the structure of COD 4001863 (Luo et al., Chemistry of Materials, 2014, doi:10.1021/cm403369m)."], "notes_on_the_results": {"notes": ["Relaxed Ba₈Sn₄S₁₅: space group Pca2_1, 216 atoms in the primitive cell, 29.11 Å³ per atom, 4.34 g/cm³", "Neighbours: Ba1 has 7 S (6 at 3.10 to 3.49 and 1 at 4.05 Å) and 2 Sn at 3.84 and 4.00 Å [1 more S at 4.61 Å]. Ba2 and Ba7 have 8 S at 3.18 to 3.53 Å [more S from 4.11 Å]. Ba3, Ba10 and Ba16 have 8 S at 3.10 to 3.58 Å [more S from 4.29 Å]. Ba4 has 6 S at 3.05 to 3.28 Å [distorted BaS₆ trigonal prism]. Ba5 and Ba13 have 8 S at 3.13 to 3.64 Å. Ba6 and Ba8 have 7 S (6 at 3.07 to 3.22 and 1 at 3.73 to 3.80 Å) [1 more S at 4.14 to 4.25 Å]. Ba9 and Ba11 have 7 S at 3.03 to 3.42 Å. Ba12 has 8 S at 3.16 to 3.82 Å and 1 Sn at 3.80 Å. Ba14 has 8 S at 3.09 to 3.38 Å. Ba15 has 8 S at 3.15 to 3.49 Å. Sn1, Sn2, Sn4, Sn5, Sn7 and Sn8 have 4 S at 2.36 to 2.43 Å [SnS₄, with angles of 95 to 122°]. Sn3 has 4 S (3 at 2.53 to 2.63 and 1 at 3.13 Å) [SnS₄, with angles of 84 to 167°; 1 more S at 3.46 Å]. Sn6 has 3 S (1 at 2.54, 1 at 2.58 and 1 at 2.68 Å) [SnS₃ trigonal pyramid]. S1, S3, S5, S8, S24, S27 and S30 have 1 Sn at 2.38 to 2.40 Å and 4 Ba at 3.05 to 3.80 Å. S2, S4, S6, S10, S17, S18, S19, S20 and S28 have 1 Sn at 2.36 to 2.38 Å and 3 Ba at 3.07 to 3.49 Å. S7, S11, S12, S15, S16, S21, S22, S23 and S29 have 1 Sn at 2.41 to 2.68 Å and 5 Ba at 3.03 to 3.58 Å. S9, S14 and S26 have 1 Sn at 2.41 to 2.42 Å and 4 Ba at 3.10 to 3.38 Å. S13 has 1 Sn at 2.43 Å and 5 Ba (4 at 3.16 to 3.49 and 1 at 4.05 Å). S25 has 2 Sn at 2.42 and 3.13 Å and 4 Ba (3 at 3.14 to 3.37 and 1 at 3.82 Å). The shortest Ba–Sn distance is 3.73 Å and Ba–Ba 3.95 Å.", "Formation energy: −1.737 eV per atom, from bcc Ba (space group Im-3m), grey Sn (space group Fd-3m) and orthorhombic S₈ (space group Fddd).", "Magnetism: no moments survive from a start with parallel spins.", "Band gap (r²SCAN+D4): 2.39 eV, indirect, from the zone-boundary point k = (0, 0.5, 0) to Γ. The least direct gap is 2.40 eV, at Γ. Here k is in the reciprocal axes of the conventional cell."]}, "run_times": {"this_calculation": ["The learned potential PET-MAD, first guess at the structure, which DFT may not use (216 atoms): 28 s on 4 vCPUs (Intel Xeon).", "r²SCAN+D4 single point, 2 runs (216 atoms): 6.1 min (3 k-points, spin-polarised) and 12 min (6 k-points) on 16 vCPUs (Intel Xeon).", "r²SCAN+D4 relaxation (216 atoms, 3 k-points, 8 steps): 7.8 min on 16 vCPUs (Intel Xeon).", "r²SCAN+D4 single point with band energies, 2 runs (216 atoms, 3 k-points): 22 min (bands at 17 k-points) and 25 min (bands at 15 k-points) on 16 vCPUs (Intel Xeon).", "Together these used 19 vCPU-hours."]}}